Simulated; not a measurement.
{"material": "amorphous Dy₀.₇Ta₀.₃O₁.₃₁N₀.₃₃ on 4H-SiC", "family": "amorphous insulators on GaN and silicon carbide", "design": {"channel": "4H-SiC", "host": "Dy", "guest": "Ta", "share": 0.3, "nitrogen": 0.2}, "what": "band alignment of amorphous Dy₀.₇Ta₀.₃O₁.₃₁N₀.₃₃ on 4H-SiC(0001)", "method": "The line-up is the mean of 10 stacks in r²SCAN, and the insulator's edges are the median of 5 vibrating cells in dielectric-dependent PBE0. All were quenched with the learned potential PET-MAD. The channel's edges are HSE06's, with spin–orbit coupling. The code is our DFT code, but for the channel's lattice and spin–orbit shift and the permittivity, which are VASP's. The interfaces are abrupt, with no interlayer. A stack has a gap if r²SCAN gives it over 0.3 eV at its one k-point. The others are averaged in, and the barriers are unsound if they are the majority. VASP is version 6.6.1, in our patched build r9 for the channel, and its unpatched build for the permittivity. Stacks and cells of the glass are tested by their structures, with limits of our own, and those that fail are left out of the means. A stack fails if no chain of bonds leads through its insulator, if it holds a molecule of N₂, or if it partly crystallised. A cell of the glass fails for either of the last two reasons, and also counts as partly crystallised if neighbouring cations' bond-order vectors q₆ overlap by over 0.5 on average. One with a bond between two anions is also run in r²SCAN on 2×2×2 k-points, and fails unless it has a gap of at least 0.5 eV there. Any that fail several tests are counted under only one. The method's own check against measurements was made without these tests. The optical permittivity is from r²SCAN in VASP.", "check_against_measurements": {"summary": "Barriers for holes were compared with 18 photoemission values from three groups, mostly of simple oxides on GaN. A change of insulator within one group's values was 0.63 eV off, against 1.03 eV for predicting no change, but among the metal oxides alone it was hardly better than predicting no change. Barriers for electrons failed the same check (1.6 eV off, no better than no change), and oxynitrides, the interface's own dipole and the other properties are unchecked.", "properties": {"barrier for holes": {"bar": "missed, with an error in a change of 0.63 eV, where 0.5 was allowed and predicting no change gives 1.03", "least_change_taken_as_resolved": "0.65 eV"}}, "failed": {"barrier for electrons": "an error in a change of 1.63 eV, against a bar of 0.50 and 1.60 for predicting no change"}}, "known_limit": "Against 12 measured cases on GaN and SiC, ten of this method's conduction edges were within about 0.8 eV, as often high as low. MgO's was about 3 eV too low, and that of an oxide of Al and Ti 1.5 eV too high. So a change in the barrier for electrons between insulators was no better than predicting none. Where our DFT code holds a lanthanide's 4f shell in the core, it uses pslibrary's PAW files with an added f projector. That projector was set by agreement with VASP, so a repeat in VASP isn't wholly independent.", "caveats": ["The learned potential treated Dy as Y. DFT has Dy with its 4f shell in the core, so the edges leave out any 4f levels.", "By our own rule, a cell is partly crystallised if its cations' strongest Bragg peak is over half a perfect crystal's. Glassy ones have 0.15 to 0.4 of it, and some lie between.", "The hybrid's gaps of these glasses can miss those of real films by about 2 eV either way. Silica's is 9.9 eV against a measured 8.9 (Afanas'ev and Stesmans, 2000), and MgO's barriers on GaN are 2.3 eV for holes and 0.1 for electrons, against a measured 1.2 and 2.8 (Supardan and colleagues, 2019)."], "percent_of_stacks_with_a_gap": 100.0, "channel_gap_ev": 3.137, "values": {"electron_barrier_ev": 0.235, "hole_barrier_ev": 1.352, "insulator_gap_ev": 4.724, "density_g_cm3": 8.46, "optical_permittivity": 4.399}, "standard_errors_of_sampling": {"electron_barrier_ev": 0.136, "hole_barrier_ev": 0.135, "insulator_gap_ev": 0.092, "density_g_cm3": 0.085, "optical_permittivity": 0.047}, "tests_of_the_structures": {"stacks": {"calculated": 10, "passed": 10}, "cells_of_the_glass": {"calculated": 6, "passed": 5, "partly_crystallised": 1}}, "definitions": "The barrier for holes is the channel's valence edge less the insulator's, and that for electrons is the insulator's conduction edge less the channel's. By our own rule, the glass's valence edge passes over one filled level for every 20 anions, which in oxides usually puts it 0.2 to 0.7 eV under the highest, and with nitrogen can put it further. Its conduction edge passes over up to as many empty levels that are spread over fewer than ten atoms.", "run_times": ["r²SCAN and HSE06 on the channel's crystal in our DFT code (8 atoms): 8 s on 16 vCPUs (Intel Xeon).", "melt, quench and vibrations of the glass with PET-MAD, 6 runs (98 atoms): 1,190 to 1,310 s each on 4 vCPUs (Intel Xeon).", "r²SCAN relaxation of the glass in our DFT code, 6 runs (98 atoms): 149 to 1,296 s each on 16 vCPUs (Intel Xeon).", "levels of the glass in our DFT code, once with HSE06 and twice with dielectric-dependent PBE0, 6 runs (98 atoms): 346 to 467 s each on 16 vCPUs (Intel Xeon).", "melt and quench of the insulator on the channel with PET-MAD, 10 runs (274 atoms): 552 to 1,794 s each on 16 vCPUs (AMD EPYC, Intel Xeon).", "r²SCAN relaxation of the stack in our DFT code, 10 runs (370 atoms): 168 to 828 s each on 16 vCPUs (Intel Xeon)."]}